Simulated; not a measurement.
{"title": "Diffusion of Re through Pd₂Si, by Pd vacancies", "series": ["Guests in Pd₂Si, on the Pd site", "Re in silicides, on a metal's site"], "method": "Plane-wave PAW DFT in our DFT code, in a neutral periodic cell of the ideal crystal, of fixed size, at 0 K, with no zero-point energy or spin–orbit coupling. The learned potential PET-OMat-S 1.0 proposed starting structures, and gives none of the values. r²SCAN relaxed them with quicker settings: a 2×2×2 k-mesh, a smearing of 0.2 eV, coarser grids, larger cores for a host's late metals, and plane waves that fade out around 390 eV. r²SCAN's energies are single points at those structures, on a 6×6×5 mesh (interpolated from a coarser one) with that cutoff at 450 eV and a search for lower electronic and magnetic states, and are extrapolated from a smearing of 0.1 eV to none. PBEsol, RPBE and optB86b-vdW gave single points on the coarse mesh, with spin only where r²SCAN has moments and with those structures stretched to each one's own lattice, and take r²SCAN's correction for the mesh.", "search": "The potential found 22 forms and tried 71 paths between them. r²SCAN then made 23 relaxations, screened the saddles that could matter by single points, and made 13 climbing-image elastic bands, from bent starts. No saddle's vibrations were calculated. The search allows one vacancy, within 5.1 Å of the guest, and at most one host atom on a wrong site, so it leaves out clusters of vacancies. This is diffusion through the perfect lattice, while in a real film grain boundaries are often much faster.", "definitions": "The migration barrier is the highest saddle of the lowest path found on which the guest can travel without end, over the defect's lowest form. The pair has to travel as a whole, so the vacancy must also get round the guest, or leave it and come back. A binding energy is positive where the two attract. The activation energies are the highest saddle over the lone guest on its site, with and without the cost of making the vacancy, and hold at low temperature while few guests are paired. But where a vacancy costs less than the binding energy, most guests on these sites are paired in equilibrium, so the one with equilibrium vacancies counts from the pair, and equals the migration barrier. Clusters aren't allowed for. A guest that prefers another sort of site has to pay that difference too. A removed host atom goes to a reservoir at either of two limits. Each is where the host meets that pure element (face-centred cubic Pd; diamond-cubic Si) or, if that comes first, where the other element's vacancies cost nothing. Each method has its own limits, which are named as in r²SCAN. These are outer bounds, which ignore antisites, the host's other compounds and any that the guest would form. A relaxation volume is by how much the defect would swell the crystal at a fixed shape (which the bulk modulus also assumes), and directions are on the conventional cell's three axes.", "known_errors": "Against measurements, the main method's activation energies with equilibrium vacancies, taken at a pure element's chemical potential or midway between the two and not at these records' narrower limits, were 51% off on average (2.25 eV, and at worst 101% too high, for Mo in MoSi₂) for 10 cases in TiC, ZrC, NbC, NiAl, MoSi₂, TiSi₂, CoSi₂ and TiN, and 9 were too high. That misses our mark for the values. The other functionals erred alike. The cell's size and the search's limits explain a part. The rest, which wasn't tested, is probably that real samples are off stoichiometry, and diffuse by clusters of defects or along boundaries. So diffusion in a real film may be many decades faster. The barrier wasn't checked apart from the other terms. In tests, a final mesh 1.6 times as dense moved 9 barriers by 0.01 eV on average (0.4% of their size, and 0.03 eV at most), and 21 vacancies' formation energies by 0.03 eV on average (1.4% of their size, and 0.13 eV at most). Cells of twice the size moved 14 barriers by 0.09 eV on average (3.0% of their size, and 0.39 eV at most), and 12 vacancies' formation energies by 0.07 eV on average (2.3% of their size, and 0.29 eV at most). VASP in our DFT code's place moved 7 barriers by 0.01 eV on average (0.3% of their size, and 0.02 eV at most), and 4 vacancies' formation energies by 0.01 eV on average (0.3% of their size, and 0.02 eV at most). The search can miss a lower path or form. Of 53 routes that a test searched again, twice as hard and with other potentials, 4 ended with a saddle or a resting form over 0.1 eV lower, and 2 with one that much higher, by up to 23% of the barrier. Binding energies are less sure in proportion. The denser mesh moved 7 of them by 0.03 eV on average (9% of their size, and 0.06 eV at most), and the larger cells moved 10 by 0.04 eV (10%, and 0.14 eV at most).", "host": {"name": "Pd₂Si", "structure": "Fe₂P type", "space_group": "P-62m (189)", "r²SCAN lattice constants, Å": [6.468, 6.468, 3.505], "r²SCAN bulk modulus, GPa": 194, "supercell": "108 sites, at least 11.2 Å from their images", "formation energy, eV per atom": {"r²SCAN": -0.69, "PBEsol": -0.76, "RPBE": -0.66, "optB86b-vdW": -0.67}, "r²SCAN mean Bader charges, e": {"Pd": -0.38, "Si": 0.77}, "r²SCAN chemical potentials, in eV from the pure elements'": {"Pd-rich": {"Pd": 0.0, "Si": -2.08}, "Si-rich": {"Pd": -1.04, "Si": 0.0}}}, "values": {"migration barrier, eV": {"r²SCAN": 1.41, "PBEsol": 1.67, "RPBE": 1.4, "optB86b-vdW": 1.53}, "vacancy's formation energy, eV": {"against pure Pd": {"r²SCAN": 1.57, "PBEsol": 1.71, "RPBE": 1.44, "optB86b-vdW": 1.64}, "Pd-rich": {"r²SCAN": 1.57, "PBEsol": 1.71, "RPBE": 1.44, "optB86b-vdW": 1.64}, "Si-rich": {"r²SCAN": 0.54, "PBEsol": 0.57, "RPBE": 0.45}}, "activation energy with equilibrium vacancies, eV": {"Pd-rich": {"r²SCAN": 2.78, "PBEsol": 3.05, "RPBE": 2.64, "optB86b-vdW": 2.85}, "Si-rich": {"r²SCAN": 1.74, "PBEsol": 1.9, "RPBE": 1.65, "optB86b-vdW": 1.84}}, "binding energy of the lowest pair, eV": {"r²SCAN": 0.21, "PBEsol": 0.33, "RPBE": 0.2, "optB86b-vdW": 0.32}, "activation energy at a fixed concentration of vacancies, eV": {"r²SCAN": 1.2, "PBEsol": 1.33, "RPBE": 1.19, "optB86b-vdW": 1.21}, "the path's highest hop that moves the guest": {"in which": "the guest moves 2.34 Å, an atom of Si moves 1.64 Å, an atom of Si moves 1.19 Å and an atom of Si moves 1.01 Å", "its top over the lowest pair, eV": {"r²SCAN": 1.41, "PBEsol": 1.67, "RPBE": 1.4, "optB86b-vdW": 1.53}}, "directions": "That barrier is for travel along [0 0 1] or any equivalent. A vacancy that goes further than 5.1 Å from the guest wasn't tried, and might open more directions at that barrier.", "migration barrier in all three dimensions (an upper bound), eV": {"r²SCAN": 1.67, "PBEsol": 2.01, "RPBE": 1.64, "optB86b-vdW": 1.84}}, "rates": {"about": "Each is log₁₀ of a rate in s⁻¹, as ν exp(−E/kT) with that functional's energy. ν is 2.4 THz, the frequency in a sine-shaped well of the limiting hop's r²SCAN height, length and mass. That leaves out the entropy and the number of equivalent hops, which can add two or more decades, and an error of 0.1 eV is 0.75 decades at 400 °C.", "one pair's passages over the highest saddle": {"100 °C": {"r²SCAN": -6.7, "PBEsol": -10.1, "RPBE": -6.5, "optB86b-vdW": -8.3}, "400 °C": {"r²SCAN": 1.8, "PBEsol": -0.1, "RPBE": 1.9, "optB86b-vdW": 0.9}, "800 °C": {"r²SCAN": 5.7, "PBEsol": 4.6, "RPBE": 5.8, "optB86b-vdW": 5.2}}}, "the lowest form, in r²SCAN": {"form": "The guest is on a site of Pd, 0.13 Å from its centre. Empty site: Pd (4.5 Å from the guest).", "guest's nearest atoms' distances, Å": {"Si": [2.46, 2.53, 2.53, 2.54, 2.54], "Pd": [2.89, 2.89, 2.89, 2.89, 2.94, 2.94]}, "guest's Bader charge, e": -0.18, "guest's Bader volume, Å³": 17.3, "guest's moment, μB": 0.0, "relaxation volume, Å³": -1.0, "atoms around the guest (x y z from it, Å)": "Si -2.46 0.00 0.00; Si 0.68 -1.66 -1.79; Si 0.68 -1.66 1.79; Si 0.61 1.97 -1.48; Si 0.61 1.97 1.48; Pd 2.24 0.22 -1.80; Pd 2.24 0.22 1.80; Pd -1.73 -1.35 1.88; Pd -1.73 -1.35 -1.88; Pd -1.80 1.63 -1.67; Pd -1.80 1.63 1.67; Pd 2.53 -2.00 0.00; Pd -0.73 -3.24 0.00; Pd -0.03 0.27 3.45; Pd -0.03 0.27 -3.45"}, "the highest saddle, in r²SCAN": {"on a hop in which": "the guest moves 2.34 Å, an atom of Si moves 1.64 Å, an atom of Si moves 1.19 Å and an atom of Si moves 1.01 Å", "guest's nearest atoms' distances, Å": {"Si": [2.36, 2.42, 2.52, 2.65], "Pd": [2.81, 2.85, 2.93, 2.96]}, "guest's Bader charge, e": -0.31, "guest's Bader volume, Å³": 20.4, "guest's moment, μB": 0.99, "relaxation volume, Å³": -0.2, "atoms around the guest (x y z from it, Å)": "Si -0.46 -1.65 1.63; Si -0.42 2.20 0.92; Si -0.51 -1.46 -1.98; Si 2.55 0.24 -0.68; Pd 1.04 0.25 -2.60; Pd 1.74 -2.12 -0.76; Pd -1.10 0.49 2.67; Pd 1.44 2.46 -0.78; Pd -2.75 -1.16 0.93; Pd -2.79 1.72 0.80; Si -0.42 2.17 -2.59"}, "path": {"about": "Energies here are r²SCAN's with the quicker settings, over form A, which is the lowest with the final ones. These hops can be repeated without end, and each round advances the guest by 3.51 Å along [0 0 1] on average.", "forms": {"A": {"energy, eV": 0.0, "form": "The guest is on a site of Pd, 0.13 Å from its centre. Empty site: Pd (4.5 Å from the guest)."}, "B": {"energy, eV": -0.01, "form": "The guest is on a site of Pd, 0.13 Å from its centre. Empty site: Pd (2.7 Å from the guest)."}, "C": {"energy, eV": 0.14, "form": "The guest is on a site of Pd, 0.1 Å from its centre. Empty site: Pd (3.4 Å from the guest)."}, "D": {"energy, eV": 0.12, "form": "The guest is on a site of Pd, 0.36 Å from its centre. Empty or shared sites: Si (2.1 Å from the guest), Pd (2.5 Å from the guest), Si (3.9 Å from the guest), Si (4.3 Å from the guest), Si (7.1 Å from the guest). An atom of Si (2.4 Å from the guest) lies off the sites, 2.38 Å from an atom of Pd. An atom of Si (2.5 Å from the guest) lies off the sites, 2.4 Å from an atom of Pd. An atom of Si (5.3 Å from the guest) lies off the sites, 2.37 Å from an atom of Pd. An atom of Si (5.9 Å from the guest) lies off the sites, 2.34 Å from an atom of Pd."}, "E": {"energy, eV": 0.3, "form": "The guest is on a site of Pd, 0.04 Å from its centre. Empty site: Pd (4.2 Å from the guest)."}}, "hops": [{"from": "B", "to": "C", "in which": "an atom of Pd moves 2.67 Å", "top, eV": 1.27}, {"from": "C", "to": "B", "in which": "an atom of Pd moves 2.67 Å", "top, eV": 1.27}, {"from": "B", "to": "D", "in which": "the guest moves 2.34 Å, an atom of Si moves 1.64 Å, an atom of Si moves 1.19 Å and an atom of Si moves 1.01 Å", "top, eV": 1.41}, {"from": "D", "to": "E", "in which": "an atom of Pd moves 2.42 Å, an atom of Si moves 1.76 Å and an atom of Si moves 1.26 Å", "top, eV": 1.03}, {"from": "E", "to": "D", "in which": "an atom of Pd moves 2.42 Å, an atom of Si moves 1.76 Å and an atom of Si moves 1.26 Å", "top, eV": 1.03}, {"from": "D", "to": "B", "in which": "the guest moves 2.34 Å, an atom of Si moves 1.64 Å, an atom of Si moves 1.19 Å and an atom of Si moves 1.01 Å", "top, eV": 1.41}]}, "run_times": ["r²SCAN relaxation of the perfect supercell, in our DFT code (108 atoms): 83 s on 16 vCPUs (AMD EPYC).", "r²SCAN single points at the full cutoff, on the fine mesh with a search for lower electronic states, and on the coarse mesh, in our DFT code, 8 runs (107 to 108 atoms): 26 to 31 s each on one H100.", "single points in PBEsol, RPBE, optB86b-vdW, in our DFT code, 4 runs (107 to 108 atoms): 11 to 79 s each on one H100.", "relaxations of a reference crystal or molecule in each functional, in our DFT code, 8 runs (1 to 9 atoms): 6 to 83 s each on 8 vCPUs (AMD EPYC, Intel Xeon).", "a search for forms and paths with the learned potential PET-OMat-S 1.0, which only proposes structures (107 atoms): 1,143 s on 8 vCPUs (AMD EPYC).", "a stretch of the search for the lowest path, which is many r²SCAN relaxations and elastic bands, in our DFT code (107 atoms): 940 s on one H100.", "a search for single sites' forms with the learned potential PET-OMat-S 1.0, which only proposes structures, 2 runs (107 to 108 atoms): 134 to 696 s each on 4 vCPUs (AMD EPYC, Intel Xeon).", "r²SCAN relaxations of one site, in our DFT code, 2 runs (107 to 108 atoms): 579 to 837 s each on 8 vCPUs (AMD EPYC 9755, Intel Xeon)."]}